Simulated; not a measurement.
{"formula": "KCO", "space_group": "I4/mmm", "property": "elastic stiffness", "method": {"name": "r²SCAN, from the stresses under strains of about 1% with the atoms relaxed, at 0 K", "program": "dft", "known_error": "In our tests of r²SCAN on semiconductors and insulators without moments, the bulk modulus was typically 6% from the measured one (167 crystals), and the shear modulus 4%, mostly too high (57)."}, "notes": ["The constants are the independent ones, in Voigt's notation, with x along a and y in the plane of a and b.", "The remaining notes are on the crystal's structure and ground state.", "The gap in r²SCAN is typically 20 to 30% too narrow, by our tests."], "values": {"bulk_modulus_GPa": null, "shear_modulus_GPa": null, "young_modulus_GPa": null, "poisson_ratio": null, "elastically_stable": false, "elastic_constants_GPa": {"C11": 58.2, "C12": 31.6, "C13": 10.6, "C33": 101, "C44": -9.3, "C66": 29.3}, "density_g_per_cm3": 2.3}, "structure": {"cell": {"a": 3.914, "c": 12.677}, "sites": [["K", "4e", 0, 0, 0.1416], ["C", "4e", 0, 0, 0.4515], ["O", "4e", 0, 0, 0.3492]], "relaxed_in": "r²SCAN", "starting_structure": "a calculated one from the Materials Cloud three-dimensional crystals database, as copied in the data set Massive Atomic Diversity"}, "ground_state": {"method": "r²SCAN", "program": "dft", "energy_above_hull_meV_per_atom": 357, "magnetic_order": "none"}, "notes_on_the_results": {"notes": ["The crystal is mechanically unstable, and has no moduli: the strain ε₄ lowers its energy."]}, "run_times": {"this_property": ["r²SCAN relaxation in a fixed cell for the elastic constants, 5 runs (6 atoms, 243 k-points): from 7 s (1 step) to 25 s (7 steps) on 4 vCPUs (Intel Xeon), summing to 85 s."]}}